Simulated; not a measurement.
{"formula": "Eu7Cl2F12", "space_group": "P-6", "property": "dielectric response", "method": {"name": "r²SCAN finite displacements for the vibrations and the Born charges, by forces and Berry phases, and HSE06 perturbation theory for the electronic permittivity, at 0 K, in its magnetic order", "program": "dft", "known_error": "In our tests of this method on magnetic insulators in which HSE06 gave a value, most of them with a U, the electronic permittivity was typically 5% from the measured one (12 crystals, whose mean errors reached 10%), and the static one typically 7% (15, many measured at room temperature, whose mean errors reached 21%)."}, "notes": ["Perturbation theory here doesn't take r²SCAN with spin, so the electronic permittivity is HSE06's, on the same structure. In our tests HSE06's electronic permittivity was 5% below the measured one in MnO, but 20 and 51% above it in two compounds of Eu.", "The indices and the reflectance, at normal incidence, hold well below the gap and above the vibrations, and the polarisability is by Clausius and Mossotti's relation. A single permittivity is a mean over directions, and the single index and the reflectance follow from the mean electronic permittivity. The principal indices are listed lowest first, and the birefringence is their spread.", "Tensors have x along a and y in the plane of a and b, and a Born tensor is that of the atom at its site's listed position, with a row for each direction of the field. An element's sites are numbered in the structure's order.", "The listed frequencies are harmonic, at Γ and transverse, with each degenerate set given once. Stability away from Γ wasn't calculated.", "The static permittivity is for a cell that keeps its shape, so it leaves out any part from a piezoelectric strain.", "The remaining notes are on the crystal's structure and ground state.", "r²SCAN can make the volume of a compound of divalent Eu 5% too small.", "r²SCAN puts europium's filled 4f states too high, so the real gap may be much wider than r²SCAN's.", "r²SCAN can choose the wrong magnetic order, or give one to a crystal that really has none."], "caution": "Some of these results are doubtful; see the notes after them.", "structure": {"cell": {"a": 9.98, "c": 3.894}, "sites": [["Eu", "1a", 0, 0, 0], ["Eu", "3j", 0.4104, 0.1119, 0], ["Eu", "3k", 0.1148, 0.7119, 0.5], ["Cl", "1c", "1/3", "2/3", 0], ["Cl", "1f", "2/3", "1/3", 0.5], ["F", "3j", 0.1192, 0.2762, 0], ["F", "3j", 0.4303, 0.3688, 0], ["F", "3k", 0.0479, 0.4353, 0.5], ["F", "3k", 0.2153, 0.1203, 0.5]], "relaxed_in": "r²SCAN", "starting_structure": "a calculated one from the Materials Project"}, "values": {"static_permittivity": 9.6, "electronic_permittivity": 2.79, "ionic_permittivity": 6.81, "refractive_index": 1.67, "principal_refractive_indices": [1.668, 1.668, 1.678], "birefringence": 0.009, "reflectance_below_the_gap": 0.063, "electronic_polarisability_Å3_per_formula_unit": 30.0, "static_permittivity_tensor": [[9.36, 0, 0], [0, 9.36, 0], [0, 0, 10.1]], "electronic_permittivity_tensor": [[2.78, 0, 0], [0, 2.78, 0], [0, 0, 2.82]], "born_charges_e": [{"site": "Eu1", "mean": 2.64, "tensor": [[2.77, -0.01, 0], [0.01, 2.77, 0], [0, 0, 2.38]]}, {"site": "Eu2", "mean": 2.59, "tensor": [[2.54, -0.05, 0], [-0.03, 2.74, 0], [0, 0, 2.49]]}, {"site": "Eu3", "mean": 2.59, "tensor": [[2.43, 0.03, 0], [0.01, 2.68, 0], [0, 0, 2.64]]}, {"site": "Cl1", "mean": -1.13, "tensor": [[-1.05, -0.01, 0], [0.01, -1.05, 0], [0, 0, -1.3]]}, {"site": "Cl2", "mean": -1.11, "tensor": [[-1.05, 0, 0], [0, -1.05, 0], [0, 0, -1.25]]}, {"site": "F1", "mean": -1.34, "tensor": [[-1.38, -0.09, 0], [-0.12, -1.44, 0], [0, 0, -1.21]]}, {"site": "F2", "mean": -1.33, "tensor": [[-1.45, 0.02, 0], [0.04, -1.3, 0], [0, 0, -1.23]]}, {"site": "F3", "mean": -1.32, "tensor": [[-1.3, -0.15, 0], [-0.13, -1.35, 0], [0, 0, -1.32]]}, {"site": "F4", "mean": -1.32, "tensor": [[-1.3, 0, 0], [-0.02, -1.33, 0], [0, 0, -1.33]]}], "infrared_active_frequencies_cm-1": [47, 76, 82, 89, 118, 133, 140, 141, 149, 155, 160, 161, 220, 234, 245, 252, 265, 290, 294, 300, 324, 348], "permittivity_that_each_adds": [0.09, 0.09, 0.27, 0.11, 0.58, 0.01, 1.01, 0.0, 0.69, 0.93, 0.72, 0.1, 1.1, 0.21, 0.37, 0.1, 0.21, 0.05, 0.0, 0.07, 0.01, 0.09], "other_optical_frequencies_cm-1": [62, 69, 77, 82, 126, 133, 164, 182, 214, 222, 228, 260, 263, 267, 282, 297, 337, 370], "highest_polar_longitudinal_frequency_cm-1": 383}, "ground_state": {"method": "r²SCAN", "program": "dft", "energy_above_hull_meV_per_atom": 0, "magnetic_order": "ferromagnetic", "kind_of_order_is_decided_in_this_method": false}, "notes_on_the_results": {"notes": ["Of the 6.81 that the ions add to the mean permittivity, 1.10 comes from the vibration at 220 cm⁻¹ (kinetic energy 90% F), 1.01 from that at 140 cm⁻¹ (41% Eu, 40% Cl and 19% F) and 0.93 from that at 155 cm⁻¹ (75% Cl, 14% F and 11% Eu). The lowest vibration that adds 0.1 or more is at 82 cm⁻¹ (91% Eu), and adds 0.27. The polar vibrations' mean frequency, weighted by what each adds and taken over inverse squares, is 148 cm⁻¹. That leaves out those under 76 cm⁻¹, which together add only 0.09.", "The lowest optical vibration's kinetic energy is 97% Eu, and the highest one's 97% F.", "Where the gap without exact exchange is narrow or closed, as it is here, HSE06's electronic permittivity can be far off.", "For comparison, the crystal was relaxed again and calculated wholly in PBEsol, with a U of 8.8 eV on Eu. Its volume there is the same. Its gap on the k-mesh is then 4.14 eV. That gives a mean electronic permittivity of 2.94 and a static one of 11.0, with the lowest vibration at 40 cm⁻¹. That relaxation, and any run in PBEsol with phonons or Berry phases, count in this record's times, but not in its values.", "The remaining notes are on the crystal's structure and ground state.", "The magnetic order is undecided, since the lowest states are too close to rank with confidence.", "The gap depends on the order: in r²SCAN and on the same k-points, another state, with a net moment of 7.0 μB per formula unit, has a gap that is 0.14 eV wider."]}, "run_times": {"this_property": ["r²SCAN finite-difference Γ-point phonons with their ground state (21 atoms, 128 k-points, spin-polarised): 15 min on 16 vCPUs (AMD EPYC).", "r²SCAN single point with Berry-phase polarisation, 34 runs (21 atoms, 160 k-points, spin-polarised): 21 s to 5.4 min each on 16 vCPUs, summing to 54 min.", "HSE06 single point (21 atoms, 54 k-points, spin-polarised): 3.7 min on 16 vCPUs (Intel Xeon).", "HSE06 DFPT permittivity and Born charges with their ground state (21 atoms, 54 k-points, further k-points of its own for the field's response, spin-polarised): 23 min on 32 vCPUs (Intel Xeon).", "PBEsol+U single point (21 atoms, 54 k-points, spin-polarised): 33 s on 4 vCPUs (AMD EPYC).", "PBEsol+U single point (21 atoms, 160 k-points, spin-polarised): 17 s on 16 vCPUs (AMD EPYC).", "PBEsol+U relaxation (21 atoms, 54 k-points, spin-polarised, 4 steps): 19 s on 16 vCPUs (AMD EPYC).", "PBEsol+U single point with band energies, 2 runs (21 atoms, 160 k-points, spin-polarised): 32 s (bands at 24 k-points) and 52 s (bands at 62 k-points) on 16 vCPUs (AMD EPYC).", "PBEsol+U DFPT Γ-point phonons, permittivity and Born charges with their ground state (21 atoms, 54 k-points, further k-points of its own for the field's response, spin-polarised): 2.2 min on 16 vCPUs (AMD EPYC).", "Together these used 33 vCPU-hours."]}}